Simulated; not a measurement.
{"series": "Core levels after adsorption of HCOOH on β-Si₃N₄(0001)", "what_changes": "how the surface is ended", "about": "These values are gathered from the members' own records, and the series may have further members that aren't given here. A pair of members is compared in the methods that have both. The methods disagree on it if two put it in opposite orders, each by more than any stated margin, and it's otherwise too close to tell if one is within that margin. Signs are counted likewise. A percentage is null where the mean size is within the margin. Agreement between methods doesn't show that they're right.", "quantities": [{"quantity": "O 1s binding energy from the clean face's vacuum level, in eV", "methods_and_checks": ["Plane-wave PAW DFT in VASP 6.6.1, as the difference of total energies with and without a core hole, corrected on a surface for the hole's periodic images. Each functional takes the same structure, which r²SCAN+rVV10 in our DFT code relaxed, mostly from a learned potential's proposal. Each element's binding energies are tied to one measured line, so the functionals' agreement on their size shows little, and it's their changes between members that test them. The runs have a frozen core, and on our test molecules r²SCAN's 2p shifts of Al, Si, P and S were on average 6 to 7% larger than all-electron PySCF's, by up to 0.6 eV, and some metals' were off by as large a share or more. A small shift whose initial- and final-state parts nearly cancel can be off by a larger one. A member with unlike atoms of an element gives the sort that its note names. Unless the quantity names an element, that atom can be of another element from one member to the next, as the one that binds comes first. Outside metals each face has its own zero, its vacuum level, so a change of binding energy between faces includes that of their potentials, and spectra wouldn't show it as it stands. Members can differ in their site and coverage, and their own records have the known errors."], "members": [{"member": "bare β-Si₃N₄(0001)", "note": "1s of O in HCOOH, bonded to C, and to Si of the surface; its sort is unchecked against measurements", "r²SCAN": 537.48, "HSE06": 537.43, "PBEsol": 537.57}, {"member": "β-Si₃N₄(0001) with 6.0 NH₂ and 6.0 NH per nm²", "note": "1s of O in HCOOH (which has no bond to the surface), bonded to H and C; its sort is unchecked against measurements", "r²SCAN": 537.09, "HSE06": 537.06, "PBEsol": 537.08}]}, {"quantity": "shift from free HCOOH's O bonded to C, in eV", "methods_and_checks": ["Plane-wave PAW DFT in VASP 6.6.1, as the difference of total energies with and without a core hole, corrected on a surface for the hole's periodic images. Each functional takes the same structure, which r²SCAN+rVV10 in our DFT code relaxed, mostly from a learned potential's proposal. Each element's binding energies are tied to one measured line, so the functionals' agreement on their size shows little, and it's their changes between members that test them. The runs have a frozen core, and on our test molecules r²SCAN's 2p shifts of Al, Si, P and S were on average 6 to 7% larger than all-electron PySCF's, by up to 0.6 eV, and some metals' were off by as large a share or more. A small shift whose initial- and final-state parts nearly cancel can be off by a larger one. A member with unlike atoms of an element gives the sort that its note names. Unless the quantity names an element, that atom can be of another element from one member to the next, as the one that binds comes first. Outside metals each face has its own zero, its vacuum level, so a change of binding energy between faces includes that of their potentials, and spectra wouldn't show it as it stands. Members can differ in their site and coverage, and their own records have the known errors."], "members": [{"member": "bare β-Si₃N₄(0001)", "note": "1s of O in HCOOH, bonded to C, and to Si of the surface; counted from free HCOOH's O bonded to C; its sort is unchecked against measurements", "HSE06": -1.45}, {"member": "β-Si₃N₄(0001) with 6.0 NH₂ and 6.0 NH per nm²", "note": "1s of O in HCOOH (which has no bond to the surface), bonded to C; counted from free HCOOH's O bonded to C; its sort is unchecked against measurements", "r²SCAN": -2.59, "HSE06": -2.61, "PBEsol": -2.63}]}, {"quantity": "shift from free HCOOH's O bonded to H and C, in eV", "methods_and_checks": ["Plane-wave PAW DFT in VASP 6.6.1, as the difference of total energies with and without a core hole, corrected on a surface for the hole's periodic images. Each functional takes the same structure, which r²SCAN+rVV10 in our DFT code relaxed, mostly from a learned potential's proposal. Each element's binding energies are tied to one measured line, so the functionals' agreement on their size shows little, and it's their changes between members that test them. The runs have a frozen core, and on our test molecules r²SCAN's 2p shifts of Al, Si, P and S were on average 6 to 7% larger than all-electron PySCF's, by up to 0.6 eV, and some metals' were off by as large a share or more. A small shift whose initial- and final-state parts nearly cancel can be off by a larger one. A member with unlike atoms of an element gives the sort that its note names. Unless the quantity names an element, that atom can be of another element from one member to the next, as the one that binds comes first. Outside metals each face has its own zero, its vacuum level, so a change of binding energy between faces includes that of their potentials, and spectra wouldn't show it as it stands. Members can differ in their site and coverage, and their own records have the known errors."], "members": [{"member": "bare β-Si₃N₄(0001)", "note": "1s of O in HCOOH, bonded to H and C; counted from free HCOOH's O bonded to H and C; its sort is unchecked against measurements", "r²SCAN": -2.77, "HSE06": -2.79, "PBEsol": -2.79}, {"member": "β-Si₃N₄(0001) with 6.0 NH₂ and 6.0 NH per nm²", "note": "1s of O in HCOOH (which has no bond to the surface), bonded to H and C; counted from free HCOOH's O bonded to H and C; its sort is unchecked against measurements", "r²SCAN": -3.67, "HSE06": -3.69, "PBEsol": -3.68}], "agreement": {"margin": 0.1, "all methods": {"on_each_member's_sign": {"agree": 2, "disagree": 0}, "on_each_pair's_order": {"agree": 1, "disagree": 0}}, "HSE06 against r²SCAN": {"on_each_member's_sign": {"agree": 2, "disagree": 0}, "on_each_pair's_order": {"agree": 1, "disagree": 0}, "mean_difference": -0.02, "mean_absolute_difference_as_percent_of_the_mean_size": 0.6, "mean_absolute_difference_in_changes_between_members_as_percent_of_their_mean_size": 0.0}, "PBEsol against r²SCAN": {"on_each_member's_sign": {"agree": 2, "disagree": 0}, "on_each_pair's_order": {"agree": 1, "disagree": 0}, "mean_difference": -0.015, "mean_absolute_difference_as_percent_of_the_mean_size": 0.5, "mean_absolute_difference_in_changes_between_members_as_percent_of_their_mean_size": 1.1}}}]}